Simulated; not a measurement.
{"formula": "Ti4TaFe5", "space_group": "P4/mmm", "property": "altermagnetism and spin splitting", "method": {"name": "r²SCAN", "program": "dft", "known_error": "Its classing of a given order agreed with a second analysis for all 137 antiferromagnets in our tests, so it is as sure as the calculated order and structure."}, "notes": ["The values leave out spin–orbit coupling.", "The remaining notes are on the crystal's structure and ground state.", "r²SCAN puts the magnetic metals Cr, Fe and Co too low in energy beside many of their compounds, so one that has been made can seem unstable, most of all where that element is among its competing phases.", "r²SCAN can give a metal moments that are too large, or that the real one lacks, and can choose the wrong order."], "caution": "The crystal's structure or ground state is in some doubt; see the notes after the results.", "values": {"is_altermagnet": false, "largest_spin_moment_within_a_sphere_μB": 1.27}, "structure": {"cell": {"a": 2.955, "c": 14.986}, "sites": [["Ti", "2g", 0, 0, 0.2053], ["Ti", "2g", 0, 0, 0.4018], ["Ta", "1a", 0, 0, 0], ["Fe", "1d", 0.5, 0.5, 0.5], ["Fe", "2h", 0.5, 0.5, 0.1052], ["Fe", "2h", 0.5, 0.5, 0.3039]], "relaxed_in": "r²SCAN", "starting_structure": "a calculated one from the Alexandria database"}, "ground_state": {"method": "r²SCAN", "program": "dft", "energy_above_hull_meV_per_atom": 26, "magnetic_order": "antiferromagnetic", "kind_of_order_is_decided_in_this_method": false}, "notes_on_the_results": {"notes": ["In the calculated order, spins are opposed in half of the Fe2–Fe2 pairs at 2.95 Å and in none at 3.15 Å. An element's sites are numbered as they come in the structure. The real crystal's pattern can be another.", "It isn't an altermagnet, since a translation takes one spin's atoms to the other's, which makes the two spins' bands the same at every k-point. None of the orders that were searched is one.", "The remaining notes are on the crystal's structure and ground state.", "The magnetic order is undecided, since the lowest states are too close to rank with confidence.", "In its magnetic order, a distortion strains the crystal by up to 0.2%, which is averaged out in the structure that is given."]}}